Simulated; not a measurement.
{"formula": "Ba6Ir2Ag", "space_group": "P-31m", "property": "Mössbauer parameters", "of": {"nucleus": "193Ir"}, "method": {"name": "r²SCAN", "program": "our DFT code", "known_error": "In our tests its isomer shifts missed 7 measured ones by 0.12 mm/s on average, of a range of 2.5, but none was in an alloy."}, "notes": ["The parameters are for atoms at rest. They are calculated with harder PAW data than usual. Velocities are for the γ ray of 73 keV. The splitting has the sign of eQVzz, for the ground level's tabulated quadrupole moment Q of +751 mb (Stone, IAEA, INDC(NDS)-0833, 2021).", "The isomer shift is against Ir metal, from the density at the nucleus by a straight line that is fitted to the measured shifts of 7 sites. So few sites make the known error itself unsure, and five of them are complex ions, which we calculated in salts of our own choice. We have compared this nucleus's splitting with measurement in only one oxide, where they agreed.", "Spin–orbit coupling is left out, which can move the gradients at and beside Ir. In our tests it moved some heavy elements' by next to nothing, and Bi's in Bi₂Se₃ by over half.", "In our repeats, our DFT code's and VASP's largest splittings of this nucleus differed by over a quarter in 8 of 34 crystals."], "caution": "The crystal's structure or ground state is in some doubt; see the notes after the results.", "structure": {"cell": {"a": 7.83, "c": 7.635}, "sites": [["Ba", "6k", 0.3541, 0, 0.2215], ["Ir", "2c", "1/3", "2/3", 0], ["Ag", "1b", 0, 0, 0.5]], "relaxed_in": "r²SCAN", "starting_structure": "a calculated one from the Alexandria database"}, "values": {"sites": {"Ir": {"isomer_shift_mm_per_s": 3.16}}}, "ground_state": {"method": "r²SCAN", "program": "our DFT code", "energy_above_hull_meV_per_atom": 34, "magnetic_order": "none"}, "notes_on_the_results": {"notes": ["By Löwdin's projections, Ir's d orbitals hold 8.37 electrons, and dxy + dx²−y² − (dxz + dyz)/2 − dz² is −0.02, with z along the axis of Vzz. These counts move charge from anions to cations, so they compare only between sites with like neighbours, and to about 0.03 electron. A positive imbalance makes Vzz more positive, but uneven p orbitals, which aren't counted, often outweigh it.", "The remaining notes are on the crystal's structure and ground state.", "No moments are counted, by the atomic spheres and the net moment, but the run that gives the ground state's energy is spin-polarised, which the real crystal may not be. Its spin density's absolute value adds up to 0.05 μB per atom. Other results here may be for a state without spin."]}, "run_times": {"this_property": ["Our DFT code, r²SCAN single point with electric field gradients, 2 runs (9 atoms, 800 eV cutoff): 38 s (576 k-points) and 75 s (1,200 k-points) on 16 vCPUs (AMD EPYC).", "Our DFT code, r²SCAN single point (9 atoms, 7×7×7 k-mesh, spin-polarised): 61 s on 16 vCPUs (AMD EPYC).", "Together these used 46 vCPU-minutes."]}}